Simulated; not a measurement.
{"formula": "SnSiS3", "space_group": "P2_1/c", "property": "surface energy and band edges", "of": {"face": "(1 1 0)", "termination": "Sn, with 3 S at 0.98 Å beneath it as cut"}, "method": {"name": "r²SCAN+rVV10 on a slab, with HSE06 for the band edges that are marked so", "program": "dft", "known_error": "In our tests on ten faces, ionisation energies were on average 0.4 eV off in HSE06 and 0.8 in r²SCAN, and up to 1.1 and 1.7 too low (MgO), and seven faces' affinities 0.3 and 0.4 eV off on average, and up to 0.9 and 1.2; the surface energy is untested."}, "notes": ["Layers, chains or molecules can stay where the learned potential left them, with forces under the limit, so the outer atoms' moves are unsure.", "The slab is bare and stoichiometric. A learned potential (PET-OMat) chose its cut and starting positions, from which r²SCAN+rVV10 relaxed it, with its middle held. A reconstruction may have been missed.", "The values leave out spin–orbit coupling.", "The remaining notes are on the crystal's structure and ground state.", "The gap in r²SCAN+rVV10 is typically 20 to 30% too narrow, by our tests."], "caution": "Some of these results are doubtful; see the notes after them.", "values": {"surface_energy_J_per_m2": 0.26, "ionisation_energy_eV": 5.81, "electron_affinity_eV": 3.78, "ionisation_energy_hse06_eV": 6.02, "electron_affinity_hse06_eV": 3.54, "gap_at_face_eV": 2.03, "tensile_surface_stress_averaged_over_directions_N_per_m": -0.3, "outer_atoms_move_out_from_slab_middle_A": {"Sn": -1.86}}, "structure": {"cell": {"a": 7.249, "b": 10.421, "c": 6.641, "beta": 105.9}, "sites": [["Sn", "4e", 0.134, 0.0671, 0.2861], ["Si", "4e", 0.3073, 0.7156, 0.4839], ["S", "4e", 0.0551, 0.6739, 0.9043], ["S", "4e", 0.2233, 0.5215, 0.4229], ["S", "4e", 0.4967, 0.7295, 0.7979]], "relaxed_in": "r²SCAN+rVV10", "starting_structure": "a calculated one from the Alexandria database", "slab": {"atoms": 60, "thickness_A": 17.4, "surface_cell": {"a": 6.64, "b": 12.69, "gamma": 99.0}}}, "ground_state": {"method": "r²SCAN+rVV10", "program": "dft", "energy_above_hull_meV_per_atom": 0, "magnetic_order": "none"}, "notes_on_the_results": {"notes": ["Relaxing moves Sn atoms by up to 1.9 Å, so the values are of a face that has rearranged, and may no longer end as it was cut.", "The cut breaks 4.8 Sn–S (2.62 to 2.98 Å) bonds per nm², besides 2.4 Sn–S (3.13 Å) contacts, for the two new faces together.", "Another cut of this face gives 0.29 J/m²."]}, "run_times": {"this_property": ["The learned potential PET-OMat, first guess at the structure, which DFT may not use (20 atoms): 9 s on 4 vCPUs (AMD EPYC).", "The learned potential PET-OMat, screening and relaxations of candidate slabs, 3 runs (at most 128 atoms): from 82 s (1 face) to 8.2 min (16 faces) on 16 vCPUs (AMD EPYC), summing to 11 min.", "r²SCAN+rVV10 relaxation in a fixed cell, 10 runs (cell with vacuum): from 24 s (40 atoms, 6 k-points, 6 steps) to 66 s (60 atoms, 6 k-points, 8 steps) on 16 vCPUs (AMD EPYC), summing to 7.0 min.", "r²SCAN+rVV10 single point, 17 runs: from 6 s (20 atoms, 36 k-points) to 36 s (60 atoms, 8 k-points, cell with vacuum) on 16 vCPUs (AMD EPYC), summing to 4.9 min.", "r²SCAN+rVV10 single point (20 atoms, 32 k-points): 17 s on 4 vCPUs (AMD EPYC).", "r²SCAN+rVV10 single point with band energies, 5 runs (60 atoms, cell with vacuum): from 46 s (12 k-points, bands at 20 k-points) to 74 s (8 k-points, bands at 17 k-points) on 16 vCPUs (AMD EPYC), summing to 4.7 min.", "r²SCAN+rVV10 single point with band energies, 2 runs (20 atoms, bands at 1 k-point): 13 s (20 k-points) and 14 s (24 k-points) on 4 vCPUs (AMD EPYC).", "HSE06 single point with band energies (20 atoms, 24 k-points, bands at 2 k-points): 29 s on 32 vCPUs (AMD EPYC).", "HSE06 single point, 5 runs (40 atoms, cell with vacuum): from 37 s (2 k-points) to 61 s (4 k-points) on 16 vCPUs (AMD EPYC), summing to 3.7 min.", "Together these used 8.7 vCPU-hours.", "These runs were for 5 cuts of its faces together."]}}